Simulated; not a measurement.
{"formula": "Ca3Mg7Pt4", "space_group": "C2/m", "property": "orbital make-up of the electronic states", "method": {"name": "r²SCAN, with Löwdin's projections of the states", "program": "our DFT code", "known_error": "In our tests on 61 crystals, our DFT code and VASP agreed within 0.05 eV on a centre and 1 point on a share nine times in ten, but another choice of orbitals often changes a share by 10 to 60% of itself, and typically moves a centre by 0.1 eV, or by 0.3 for an early metal's d and 0.7 for a metal's p."}, "notes": ["Our DFT code projects the states on free atoms' orbitals, made orthogonal by Löwdin's method, and our own script averages over energy, so counts and shares are approximate.", "A shell's centre is the mean energy of the middle 80% of its filled states, over all its element's atoms, and its marks are the means around their 10% and 90% points. Its count includes its share of the bonds, so a formally empty shell has one too.", "Energies are from the Fermi level, and states are counted down to −12 eV. A shell may have gaps between its marks, so its centre is a mean and needn't be a level. Weight in a distant band can pull a mark far out, and the centre too.", "Densities of states are of both spins, and are converged to about 5%, except beside narrow peaks and in dips. Those at the Fermi level are averaged over about 0.1 eV, so beside a steep edge they take in its tail.", "The empty d shell of Ca is projected on for the shares, and not for the counts.", "The d shell of Ca is wide enough to take in part of the neighbours' states, so its weight at the Fermi level can be too high.", "These states are calculated without spin–orbit coupling, which would split Pt 5d."], "caution": "Some of these results are doubtful; see the notes after them.", "structure": {"cell": {"a": 16.298, "b": 4.309, "c": 10.359, "beta": 124.68}, "sites": [["Ca", "2a", 0, 0, 0], ["Ca", "4i", 0.3057, 0, 0.2904], ["Mg", "2c", 0, 0, 0.5], ["Mg", "4i", 0.1697, 0, 0.4257], ["Mg", "4i", 0.3152, 0, 0.9798], ["Mg", "4i", 0.4893, 0, 0.7178], ["Pt", "4i", 0.1081, 0, 0.8168], ["Pt", "4i", 0.3318, 0, 0.7307]], "relaxed_in": "r²SCAN", "starting_structure": "a calculated one from the Alexandria database"}, "values": {"filled_shells": {"Pt 5d": {"electrons_per_atom": 9.5, "centre_eV": -3.21, "lower_mark_eV": -3.9, "upper_mark_eV": -2.6}}, "states_at_the_fermi_level_per_eV_per_atom": 0.38, "mean_states_per_eV_per_atom_in_ranges_from_the_fermi_level": {"−1.5 to 0 eV": 0.33, "−0.3 to 0 eV": 0.37, "0 to 0.3 eV": 0.41, "0 to 1.5 eV": 0.49}, "shares_at_the_fermi_level_percent": {"Ca 3d": 19, "Pt 5d": 9, "the rest": 71}, "states_at_the_fermi_level_per_eV_per_atom_of_its_element": {"Ca 3d": 0.35, "Pt 5d": 0.12}}, "ground_state": {"method": "r²SCAN", "program": "our DFT code", "energy_above_hull_meV_per_atom": 33, "magnetic_order": "none"}, "notes_on_the_results": {"notes": ["Within 1.5 eV of the Fermi level the density of states, per eV and atom and averaged over about 0.1 eV, is highest (0.63) at +1.20 eV. Within 1.5 eV of the Fermi level it is lowest (0.26) at −0.80 eV.", "The rest of the states lies in shells that aren't named, such as most elements' outer s, or in no orbital, as between the atoms. At the Fermi level it is so large that the named shells are a poor description. Most metals' empty p shells aren't projected on, so their neighbours' counts and shares take in part of that weight."]}, "run_times": {"this_property": ["Our DFT code, r²SCAN single point with density of states, 2 runs (14 atoms, 9×9×9 k-mesh, 17×17×17 k-mesh for the density of states): 3.0 to 3.5 min each on 16 vCPUs (AMD EPYC).", "Of these, the runs added for the analysis of the shells (methods run: r²SCAN) used 56 vCPU-minutes.", "Of these, the runs added for the analysis of the Fermi level (methods run: r²SCAN) used 47 vCPU-minutes.", "A calculation may also rest on runs that weren't added for it."]}}